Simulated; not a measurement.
{"material": "amorphous SiO₂/largely crystalline HfO₂ with an oxide layer of 75% Li and 25% Sr", "family": "dipole layers between amorphous silica and largely crystalline hafnia", "design": {"dopant": "Sr", "codopant": "Li", "share": 75}, "added_cations_1e14_per_cm2": {"Li": 5.44, "Sr": 1.81}, "method": "Learned potentials made this structure. NEP89 quenched the two films, and PET-MAD relaxed them, and then, with every mass set to 25 u, melted the middle of the stack at 5000 K, held it at 3200 K for 4.5 ps, cooled it to 1400 K in 9 ps and then to 100 K, and relaxed it. r²SCAN at 500 eV (PAW, Γ point, dipole correction) then relaxed it for up to 12 steps, towards 0.12 eV/Å. Atoms tagged 0 stayed where the potentials put them, and those tagged 2 moved as one body. The undoped stacks' and crystalline oxides' values were calculated beforehand in the DFT code, with the same PAW files. A threshold shift is the vacuum step of a blank, which is the same stack with a layer of HfO₂, less this stack's.", "check_against_measurements": "This method missed its check: for six elements, differences between mean shifts were 0.32 V off, where 0.25 was allowed and predicting no change gives 0.44. That supports a large change's direction, and not its size. The other quantities are unchecked. No measured shift was compared for Li. Measured with Sr alone, in other stacks: the most negative of five caps of unknown dose (Kirsch et al., Applied Physics Letters, 2008), whose shifts were 0.25 to 0.6 V in size (Sivasubramani et al., VLSI Symposium 2007).", "limits": "There is no silicon channel, gate metal or fixed charge, and the layer was put at the interface by hand. The potentials have no explicit long-range electrostatics. PET-MAD's energies favour large dipoles more than r²SCAN's do, so it probably exaggerates differences between layers. The slab's free faces can set its gap. The melt's height is fixed by an assumed volume for each oxide, which the added thickness mostly repeats.", "note": "This is one small glass. Its step scatters from glass to glass by 0.6 to 1.2 V, depending on the layer, so only the mean of many is a prediction. A state's shares are as the DFT code divides it among the atoms, and another division would give other shares.", "zero_of_the_shifts": "The blank only adds HfO₂ to HfO₂, which should shift nothing, yet its vacuum step lies 0.26 ± 0.05 V from that of the stack with no layer, for an unknown cause. So the zero of these shifts is unsure by about that much, and those from the blank were mostly more negative than the measured ones.", "threshold_shift_of_all_cells_V": {"mean": -1.035, "standard_error": 0.076, "cells": 128, "mean_from_the_stack_with_no_layer": -0.77}, "r2SCAN": {"vacuum_step_hafnia_less_silica_eV": 0.53, "slab_gap_eV": 3.658, "highest_filled_state_shares": {"Si": 0.0, "O": 0.94, "Hf": 0.06, "Li": 0.0, "Sr": 0.0}, "lowest_empty_state_shares": {"Si": 0.26, "O": 0.7, "Hf": 0.0, "Li": 0.03, "Sr": 0.0}, "threshold_shift_V": -1.491, "largest_force_left_eV_per_angstrom": 0.072, "dopants": {"Li": {"effective_coordination_number": 2.93, "oxygen_bond_angstrom": 1.948, "share_of_its_oxygens_on_Si": 0.93, "share_of_its_oxygens_on_Hf": 0.27}, "Sr": {"effective_coordination_number": 5.49, "oxygen_bond_angstrom": 2.546, "share_of_its_oxygens_on_Si": 0.42, "share_of_its_oxygens_on_Hf": 0.83}}, "Si_O_Si_bridges": 43, "oxygens_on_one_Si": 10, "O_O_bonds": 0}, "structure_from_the_learned_potentials": {"cell_angstrom": [10.5, 10.5, 28.0], "elements": "Si O Si O O Si Si O Si O O O O Si O Si O O O O Si O Si O O Si Si Si O O O O Si O O Si O O O Si O O O Si O Si O O O O O O O Si Si O O O O O O O Si Si Si O Si O O Si O O Hf Hf Hf Hf Hf O O O Hf Hf O Hf Hf O O O O O O Hf O O O O O O Hf Hf O Hf O O O O O O Hf O O O Hf O Hf O Hf Hf O O O O O Hf O Hf O O O O O Hf Hf O Hf Hf O O O O O O O O Li O Sr Li O Li O Sr O O Li Li Li", "tags": "1111001010010000000001011110000101010010101000101011001100011111111100112221222221112211211212121111121211121212221211212212121212211221211121221111111111111", "positions_angstrom": [[7.953, 5.187, 8.844], [4.028, 5.249, 11.474], [7.877, 10.489, 12.034], [7.178, 9.094, 12.274], [0.617, 8.298, 5.848], [5.634, 7.336, 8.529], [5.173, 5.438, 12.59], [6.863, 6.361, 8.978], [0.076, 9.313, 12.172], [8.092, 10.269, 7.924], [0.619, 5.64, 5.984], [5.054, 8.013, 9.938], [3.835, 1.949, 5.358], [0.667, 4.243, 6.814], [4.625, 6.351, 7.703], [8.202, 0.136, 6.33], [4.425, 3.103, 7.599], [7.179, 9.641, 5.518], [0.771, 4.534, 8.412], [8.822, 2.155, 8.558], [4.677, 1.736, 8.438], [8.255, 4.373, 10.21], [8.435, 2.931, 7.192], [2.608, 8.848, 9.623], [8.961, 5.674, 12.343], [2.843, 9.091, 13.555], [3.152, 1.297, 10.845], [1.352, 7.004, 6.444], [7.817, 1.752, 6.207], [5.42, 7.312, 5.356], [9.778, 3.491, 6.492], [10.193, 7.779, 12.551], [3.579, 0.453, 6.001], [8.502, 1.792, 15.104], [2.006, 3.444, 6.381], [3.843, 8.903, 10.663], [9.753, 10.49, 5.85], [1.272, 7.04, 8.077], [3.541, 8.409, 12.177], [5.799, 8.831, 5.923], [4.207, 10.49, 10.883], [2.869, 7.014, 5.895], [9.423, 10.375, 12.567], [7.788, 0.97, 8.973], [6.238, 1.427, 8.762], [0.658, 9.84, 6.346], [9.272, 6.053, 8.447], [2.009, 0.063, 5.791], [0.213, 9.341, 10.538], [0.725, 9.852, 7.955], [7.95, 0.511, 10.492], [4.413, 4.864, 13.958], [3.978, 0.544, 7.579], [3.627, 3.347, 6.204], [0.043, 6.214, 12.145], [1.824, 0.798, 10.023], [5.976, 8.555, 7.516], [4.214, 4.76, 5.605], [7.401, 4.099, 7.715], [1.432, 9.677, 12.972], [0.432, 6.182, 10.536], [3.955, 2.264, 9.786], [8.04, 4.411, 11.836], [0.325, 6.01, 8.951], [7.647, 2.328, 13.845], [2.811, 7.919, 14.675], [1.317, 9.845, 9.474], [1.113, 5.483, 13.042], [4.566, 9.791, 5.44], [4.319, 6.324, 6.1], [7.013, 1.107, 12.927], [6.453, 4.534, 11.992], [6.852, 4.35, 21.112], [9.439, 2.596, 22.21], [4.189, 9.599, 22.203], [2.484, 4.324, 17.266], [9.441, 9.596, 22.208], [8.292, 0.85, 22.636], [5.443, 6.097, 20.627], [2.721, 6.098, 20.823], [1.605, 4.35, 21.114], [5.255, 5.978, 18.491], [3.93, 5.722, 16.643], [0.07, 2.39, 18.409], [9.438, 6.095, 22.21], [5.483, 4.352, 22.587], [7.109, 9.511, 17.112], [1.131, 4.361, 18.938], [0.232, 7.851, 22.576], [4.149, 7.764, 18.46], [0.989, 3.038, 16.741], [1.605, 7.85, 21.107], [4.415, 9.253, 16.53], [8.291, 4.35, 22.638], [6.403, 5.88, 16.769], [0.232, 4.345, 22.584], [5.898, 0.82, 15.545], [1.346, 0.879, 19.022], [2.837, 7.845, 16.878], [4.085, 0.773, 16.027], [6.328, 2.901, 16.95], [6.854, 7.844, 21.108], [5.873, 6.834, 12.966], [2.718, 2.601, 20.826], [6.688, 0.943, 18.909], [9.578, 0.516, 17.758], [3.911, 4.196, 18.695], [0.194, 2.592, 20.628], [5.281, 2.649, 18.599], [7.973, 6.095, 20.816], [6.636, 7.662, 18.889], [5.439, 2.607, 20.627], [6.855, 0.849, 21.108], [2.718, 9.6, 20.815], [0.419, 9.639, 18.392], [5.481, 0.851, 22.575], [7.734, 1.225, 17.009], [5.504, 9.48, 18.341], [8.292, 7.842, 22.636], [8.819, 2.856, 17.69], [7.968, 2.601, 20.822], [3.042, 7.853, 22.634], [1.661, 9.425, 16.861], [4.189, 2.601, 22.213], [1.497, 7.842, 18.967], [1.603, 0.849, 21.109], [6.697, 3.499, 14.415], [3.042, 0.848, 22.634], [1.463, 6.124, 16.93], [0.191, 9.6, 20.623], [5.483, 7.85, 22.579], [7.938, 7.397, 17.1], [5.388, 4.335, 15.701], [3.041, 4.352, 22.644], [4.19, 6.1, 22.212], [0.158, 6.308, 18.5], [5.441, 9.595, 20.62], [9.56, 8.098, 18.188], [8.048, 7.627, 15.202], [6.448, 4.378, 19.103], [0.198, 6.094, 20.63], [3.8, 2.989, 16.171], [0.232, 0.844, 22.582], [7.965, 9.596, 20.826], [4.654, 1.142, 12.963], [3.107, 2.073, 12.202], [9.465, 4.131, 15.671], [8.171, 7.341, 13.355], [3.717, 10.357, 14.102], [2.834, 4.013, 12.531], [8.587, 3.15, 12.724], [6.074, 8.884, 14.594], [4.315, 0.849, 18.042], [9.139, 5.743, 17.389], [2.67, 6.182, 13.901], [4.132, 4.245, 10.005], [6.298, 7.766, 11.485]]}, "structure_after_r2SCAN": {"cell_angstrom": [10.5, 10.5, 28.0], "elements": "Si O Si O O Si Si O Si O O O O Si O Si O O O O Si O Si O O Si Si Si O O O O Si O O Si O O O Si O O O Si O Si O O O O O O O Si Si O O O O O O O Si Si Si O Si O O Si O O Hf Hf Hf Hf Hf O O O Hf Hf O Hf Hf O O O O O O Hf O O O O O O Hf Hf O Hf O O O O O O Hf O O O Hf O Hf O Hf Hf O O O O O Hf O Hf O O O O O Hf Hf O Hf Hf O O O O O O O O Li O Sr Li O Li O Sr O O Li Li Li", "tags": "1111001010010000000001011110000101010010101000101011001100011111111100112221222221112211211212121111121211121212221211212212121212211221211121221111111111111", "positions_angstrom": [[7.977, 5.217, 8.792], [4.033, 5.136, 11.176], [7.811, 10.308, 11.926], [7.104, 8.91, 12.068], [0.617, 8.298, 5.848], [5.634, 7.336, 8.529], [5.156, 5.236, 12.318], [6.863, 6.361, 8.978], [-0.011, 9.125, 12.114], [8.092, 10.269, 7.924], [0.619, 5.64, 5.984], [5.043, 7.992, 9.896], [3.835, 1.949, 5.358], [0.667, 4.243, 6.814], [4.625, 6.351, 7.703], [8.202, 0.136, 6.33], [4.425, 3.103, 7.599], [7.179, 9.641, 5.518], [0.771, 4.534, 8.412], [8.822, 2.155, 8.558], [4.677, 1.736, 8.438], [8.387, 4.388, 10.102], [8.435, 2.931, 7.192], [2.608, 8.827, 9.521], [8.958, 5.429, 12.356], [2.757, 8.86, 13.416], [3.135, 1.216, 10.845], [1.352, 7.004, 6.444], [7.817, 1.752, 6.207], [5.42, 7.312, 5.356], [9.778, 3.491, 6.492], [10.098, 7.594, 12.487], [3.579, 0.453, 6.001], [8.465, 1.563, 14.82], [2.006, 3.444, 6.381], [3.81, 8.84, 10.595], [9.753, 10.49, 5.85], [1.272, 7.04, 8.077], [3.452, 8.227, 12.032], [5.799, 8.831, 5.923], [4.189, 10.412, 10.856], [2.869, 7.014, 5.895], [9.33, 10.172, 12.517], [7.788, 0.97, 8.973], [6.238, 1.427, 8.762], [0.658, 9.84, 6.346], [9.277, 6.092, 8.352], [2.009, 0.063, 5.791], [0.176, 9.19, 10.481], [0.725, 9.852, 7.955], [7.988, 0.431, 10.44], [4.376, 4.601, 13.642], [3.978, 0.544, 7.579], [3.627, 3.347, 6.204], [0.009, 6.039, 12.122], [1.774, 0.724, 10.076], [5.976, 8.555, 7.516], [4.214, 4.76, 5.605], [7.401, 4.099, 7.715], [1.342, 9.48, 12.899], [0.387, 6.103, 10.513], [3.887, 2.198, 9.756], [8.041, 4.236, 11.69], [0.308, 6.009, 8.931], [7.614, 2.145, 13.595], [2.756, 7.66, 14.482], [1.288, 9.786, 9.476], [1.105, 5.296, 12.972], [4.566, 9.791, 5.44], [4.319, 6.324, 6.1], [6.894, 0.925, 12.748], [6.447, 4.341, 11.717], [6.801, 4.098, 20.767], [9.388, 2.345, 21.865], [4.138, 9.347, 21.858], [2.426, 4.079, 16.939], [9.39, 9.345, 21.863], [8.241, 0.598, 22.291], [5.392, 5.846, 20.282], [2.67, 5.847, 20.478], [1.554, 4.098, 20.769], [5.205, 5.735, 18.177], [3.863, 5.491, 16.31], [0.022, 2.149, 18.079], [9.387, 5.844, 21.864], [5.432, 4.101, 22.242], [7.044, 9.271, 16.802], [1.082, 4.104, 18.593], [0.181, 7.6, 22.231], [4.106, 7.504, 18.2], [0.934, 2.792, 16.402], [1.554, 7.598, 20.761], [4.339, 9.018, 16.293], [8.24, 4.098, 22.293], [6.341, 5.665, 16.436], [0.181, 4.093, 22.239], [5.781, 0.601, 15.269], [1.291, 0.633, 18.678], [2.753, 7.611, 16.674], [3.971, 0.547, 15.791], [6.274, 2.685, 16.615], [6.803, 7.593, 20.763], [5.871, 6.604, 12.758], [2.667, 2.35, 20.481], [6.64, 0.713, 18.566], [9.522, 0.261, 17.392], [3.863, 3.966, 18.364], [0.143, 2.34, 20.283], [5.231, 2.42, 18.275], [7.922, 5.844, 20.471], [6.594, 7.415, 18.564], [5.388, 2.356, 20.282], [6.804, 0.598, 20.763], [2.667, 9.349, 20.47], [0.354, 9.415, 18.044], [5.43, 0.599, 22.23], [7.682, 0.976, 16.702], [5.45, 9.243, 18.041], [8.241, 7.591, 22.291], [8.768, 2.604, 17.385], [7.917, 2.35, 20.476], [2.991, 7.602, 22.288], [1.621, 9.233, 16.535], [4.138, 2.349, 21.868], [1.468, 7.596, 18.587], [1.552, 0.598, 20.764], [6.768, 3.4, 14.139], [2.991, 0.596, 22.289], [1.39, 5.866, 16.586], [0.14, 9.349, 20.278], [5.432, 7.598, 22.234], [7.894, 7.157, 16.813], [5.358, 4.107, 15.416], [2.99, 4.101, 22.298], [4.139, 5.848, 21.867], [0.101, 6.058, 18.163], [5.39, 9.344, 20.275], [9.518, 7.843, 17.882], [8.012, 7.426, 14.932], [6.402, 4.135, 18.753], [0.147, 5.843, 20.284], [3.744, 2.746, 15.874], [0.181, 0.593, 22.237], [7.914, 9.345, 20.481], [4.713, 0.937, 12.902], [3.137, 1.968, 12.21], [9.44, 3.908, 15.361], [8.099, 7.123, 13.15], [3.648, 10.117, 13.905], [2.879, 3.88, 12.396], [8.56, 2.875, 12.419], [5.975, 8.621, 14.401], [4.244, 0.616, 17.784], [9.086, 5.494, 17.069], [2.683, 5.889, 13.892], [3.958, 4.202, 9.687], [6.293, 7.549, 11.306]]}, "run_times": ["melt and quench of 2 cells with the learned potential PET-MAD, 64 runs (157 atoms): 3,216 to 5,076 s each on 4 vCPUs (AMD EPYC).", "r²SCAN relaxation, 128 runs (157 atoms): 80 to 782 s each on 16 vCPUs (AMD EPYC, Intel Xeon).", "HSE06 single point, 4 runs (157 atoms): 375 to 654 s each on 16 vCPUs (AMD EPYC)."]}